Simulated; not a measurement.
{"formula": "Cd3(AsO4)2", "space_group": "P2_1/c", "property": "effective masses", "method": {"name": "r²SCAN without spin–orbit coupling or phonons, as the bare bands' conductivity masses, averaged over each edge's carriers at 300 K", "program": "The DFT code and BoltzTraP2 26.3.1", "known_error": "We have no test on bands as narrow as its holes', whose masses depend strongly on the functional, and whose real carriers often hop as small polarons, while in our tests the electrons' masses of 12 semiconductors were 8% off HSE06's."}, "notes": ["A carrier's mass is the harmonic mean over directions.", "The distance to the next band is the least at one k-point, among the states within 0.1 eV of the edge.", "Coordinates of k are in the reciprocal axes of the conventional cell.", "The remaining notes are on the crystal's structure and ground state.", "The gap of an oxide of Zn, Cd, In or tetravalent Sn in r²SCAN is often half the real one."], "structure": {"cell": {"a": 9.283, "b": 12.048, "c": 6.634, "beta": 98.36}, "sites": [["Cd", "4e", 0.0513, 0.1165, 0.1557], ["Cd", "4e", 0.2817, 0.0809, 0.666], ["Cd", "4e", 0.356, 0.692, 0.6305], ["As", "4e", 0.082, 0.6366, 0.8922], ["As", "4e", 0.3931, 0.0877, 0.187], ["O", "4e", 0.0764, 0.2043, 0.5972], ["O", "4e", 0.0787, 0.5669, 0.6697], ["O", "4e", 0.1204, 0.5624, 0.1089], ["O", "4e", 0.2115, 0.7345, 0.8759], ["O", "4e", 0.2644, 0.0761, 0.9812], ["O", "4e", 0.2921, 0.1341, 0.3617], ["O", "4e", 0.47, 0.5383, 0.7518], ["O", "4e", 0.477, 0.6813, 0.3457]], "relaxed_in": "r²SCAN", "starting_structure": "a measured one from the Crystallography Open Database"}, "values": {"electron_mass_mₑ": 0.32, "electron_masses_by_direction_mₑ": {"at 18° from c": 0.31, "along b": 0.32, "at 18° from the normal to the bc plane": 0.34}, "electron_density_of_states_mass_mₑ": 0.32, "effective_density_of_conduction_states_at_300_K_per_cm3": 4.5e+18, "conduction_bottom_at": "Γ", "distance_to_the_next_conduction_band_eV": 1.5, "hole_mass_mₑ": 4.4, "hole_masses_by_direction_mₑ": {"at 16° from [10−1]": 2.4, "at 3° from [101]": 5.6, "along b": 14}, "hole_density_of_states_mass_mₑ": 5.9, "effective_density_of_valence_states_at_300_K_per_cm3": 3.6e+20, "valence_top_at": "near k = (0.42, 0.06, −0.5)", "distance_to_the_next_valence_band_eV": 0.0}, "ground_state": {"method": "r²SCAN", "program": "dft", "energy_above_hull_meV_per_atom": 0, "magnetic_order": "none"}, "run_times": {"this_property": ["r²SCAN single point with band energies, 7 runs (52 atoms, 12 k-points): from 10 s (bands at 1 k-point) to 3.1 min (bands at 320 k-points) on 16 vCPUs, summing to 11 min.", "BoltzTraP2, band interpolation and Boltzmann transport (52 atoms, 13 bands, 399 irreducible k-points): 17 s on 4 vCPUs (AMD EPYC).", "Together these used 2.9 vCPU-hours."]}}